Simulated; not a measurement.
{"formula": "Ca5Ga2Sb6", "space_group": "Pbam", "property": "point defect", "of": {"defect": "Se on Sb's site", "site": ["Sb", "4h", 0.1553, 0.0922, 0.5]}, "method": {"name": "DD-RSH-CAM supercell at one k-point, with the atoms held where r²SCAN+rVV10 left them after a search in PBEsol, and corrected for its size", "program": "VASP 6.6.1, with our DFT code for the band gap and the permittivities, and pydefect 0.10.1 for the correction", "known_error": "Seventeen donors' levels were 0.19 eV from measured ones on average, but the six deeper than 0.1 eV were 0.4 off and the worst 1.7."}, "notes": ["Only the nearest neighbours are listed, so longer bonds may be left out.", "The remaining notes are on the crystal's structure and ground state.", "The ground state's band edges weren't searched for again with spin–orbit coupling, so its gap with that may be too wide. The ground state's two gaps alone don't show whether spin–orbit coupling has inverted the bands."], "caution": "Some of these results are doubtful; see the notes after them.", "values": {"host_band_gap_eV": 0.34, "stable_charges": [1, 0], "further_charges_may_be_stable": true, "transition_levels": [{"charges": "+1/0", "above_valence_band_eV": null, "below_conduction_band_eV": null}]}, "structure": {"cell": {"a": 12.056, "b": 13.959, "c": 4.439}, "sites": [["Ca", "2a", 0, 0, 0], ["Ca", "4g", 0.0914, 0.2475, 0], ["Ca", "4g", 0.1726, 0.516, 0], ["Ga", "4h", 0.1704, 0.7113, 0.5], ["Sb", "4g", 0.1624, 0.8219, 0], ["Sb", "4h", 0.0242, 0.4002, 0.5], ["Sb", "4h", 0.1553, 0.0922, 0.5]], "relaxed_in": "r²SCAN+rVV10", "starting_structure": "a calculated one from the Materials Project"}, "ground_state": {"method": "r²SCAN+rVV10", "program": "our DFT code", "energy_above_hull_meV_per_atom": 0, "magnetic_order": "none"}, "notes_on_the_results": {"notes": ["Those differ slightly, which adds to the error of any difference between the runs, and can by itself fail a check.", "Charges from +1 to −1 were calculated, in a supercell of 78 atoms whose images lie 12.1 Å apart. There, at one mean-value k-point, away from Γ, VASP relaxed 14 defect structures with PBEsol, and then, with r²SCAN+rVV10, the best at each charge that the defect held. A relaxation stops, often at its first step in the second functional, once it is predicted to gain under 4 meV more in the first or 8 meV in the second, and that gain is counted. One that runs out of steps may have up to 50 meV left. The size correction (after Kumagai and Oba) uses a static permittivity of 17 to 21 by axis, from our DFT code's perturbation theory with r²SCAN. That functional gives this crystal a direct gap of only 0.14 eV, so the permittivity is a rough one, from a coarse k-mesh that avoids the points of high symmetry. Of three sites it is on the one that is lowest at a charge of +1, by 0.37 and 0.66 eV in PBEsol. Its other charges were started only there, and on another site its levels may differ.", "VASP then ran DD-RSH-CAM on two of the defect's structures and on the perfect cell, with the atoms held. Those are the states that were stable in r²SCAN or might become so, and the hybrid hasn't tested any other charge. The valence-band top is the perfect cell's highest level, moved by r²SCAN's step from its k-point to the true top, and the gap of 0.3 eV is DD-RSH-CAM's by our DFT code. These values leave out spin–orbit coupling, which narrows the ground state's gap by 0.04 eV. DD-RSH-CAM's share of exact exchange falls from 100% at short range to 7% at long range, which is the inverse of the crystal's electronic permittivity, and is half way between at 0.4 Å.", "As the Fermi level rises through the gap, the defect's charge goes from +1 to 0. (+1/0) isn't settled: at a charge of 0, not every starting structure settled in the search for a distortion that traps its electron. It isn't known whether the defect can turn negative.", "Counting from the valence-band top, the study from r²SCAN+rVV10's energies, in HSE06's gap of 0.4 eV, has (+1/−1) unsettled at 0.35 eV.", "At a charge of +1, it has 1 Ga at 2.65 Å and 6 Ca at 3.12 to 3.21 Å, where Sb had 1 Ga at 2.68 Å and 6 Ca at 3.18 to 3.22 Å.", "The remaining notes are on the crystal's structure and ground state.", "In r²SCAN+rVV10, a gap as narrow as this crystal's is often half the real one, or less."]}, "run_times": {"this_property": ["Our DFT code, r²SCAN DFPT permittivity and Born charges with their ground state (26 atoms, 81 k-points, further k-points of its own for the field's response): 5.3 min on 16 vCPUs (AMD EPYC).", "Our DFT code, RPA@r²SCAN dielectric matrix at one q-point with its ground state (26 atoms, 2 k-points, 3,117 empty bands, 100 eV screening cutoff): 6.6 min on 16 vCPUs (AMD EPYC).", "Our DFT code, DD-RSH-CAM single point (26 atoms, 12 k-points): 6.0 min on 32 vCPUs (AMD EPYC).", "Our DFT code, DD-RSH-CAM's screened stand-in single point with band energies, 3 runs (26 atoms, 12 k-points): from 5.4 min (bands at 3 k-points) to 9.4 min (bands at 7 k-points) on 32 vCPUs (AMD EPYC), summing to 24 min.", "Our DFT code, r²SCAN single point (26 atoms, 12 k-points): 32 s on 4 vCPUs (AMD EPYC).", "Our DFT code, r²SCAN single point (26 atoms, 81 k-points): 24 s on 16 vCPUs (AMD EPYC).", "Our DFT code, r²SCAN single point with band energies, 4 runs (26 atoms, 40 k-points): from 21 s (bands at 7 k-points) to 43 s (bands at 71 k-points) on 16 vCPUs (AMD EPYC), summing to 1.8 min.", "Our DFT code, HSE06 single point with band energies, 3 runs (26 atoms, 12 k-points): from 6.2 min (bands at 3 k-points) to 8.9 min (bands at 6 k-points) on 32 vCPUs (AMD EPYC), summing to 22 min.", "Our DFT code, r²SCAN single point with band energies (26 atoms, 32 k-points, bands at 4 k-points): 18 s on 16 vCPUs (AMD EPYC).", "Our DFT code, r²SCAN DFPT permittivity and Born charges with their ground state (26 atoms, 12 k-points): 11 min on 16 vCPUs (AMD EPYC).", "Our DFT code, r²SCAN DFPT Γ-point phonons with their ground state (26 atoms, 12 k-points): 43 min on 16 vCPUs (AMD EPYC).", "pydefect, finite-size charge corrections, 15 runs: 2 to 4 s each on 4 vCPUs (AMD EPYC), summing to 43 s.", "Its runs, timed or not, include those on the perfect crystal, and the semilocal search for the defect's structures."]}}